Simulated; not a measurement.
{"title": "Selective deposition: the packing of a layer of SiMe₃Cl [chlorotrimethylsilane] on amorphous HfO₂ with 6.7 OH per nm²", "series": [{"series": "Selective deposition: a layer of SiMe₃Cl [chlorotrimethylsilane] on each surface", "what_changes": "the surface"}, {"series": "Selective deposition: a layer of each inhibitor on amorphous HfO₂ with 6.7 OH per nm²", "what_changes": "the inhibitor"}], "layer": "a layer of SiC₃H₉ from SiMe₃Cl, held by Si–O bonds, in place of some of the face's H", "equation": "SiMe₃Cl + H* → SiC₃H₉* + HCl", "notation": "A star marks what is bound to the surface.", "method": {"slab": "The slab was cut from a glass that the learned potential PET-MAD-S 1.6 quenched from the melt, and that r²SCAN+rVV10 relaxed to zero stress. Its lower part is held, and carries three split water molecules. That potential placed the water, and annealed the slab, and r²SCAN+rVV10 then chose among several forms. For this record DFT relaxed all but the 49 held atoms of the slab's 105 (Hf₂₈H₁₄O₆₃), in a periodic cell of 11.05 by 10.82 Å at 92° (1.19 nm²) that is 30 Å high.", "dft": "Plane-wave PAW DFT, with a cutoff of 540 eV (around which the plane waves fade out), the Γ point alone, Gaussian smearing of 0.01 eV and a dipole correction. Each gas is one molecule in a box, at the same cutoff. Structures were converged on r²SCAN+rVV10's own forces, nearly always to 0.04 eV/Å, and to 0.1 unless a doubt says otherwise, by our optimiser, in which a learned potential only chooses the next point. Each energy is then a single point with a search for lower electronic states, magnetic ones included. The values in HSE06-D3(BJ), optB88-vdW, rev-vdW-DF2 and ωB97M-V are such single points on r²SCAN+rVV10's structures, and not those methods' own minima or saddles.", "form": "Its form is the product of a first reaction on the clean face: exchange of its Cl with the face's O–H. Our rule on r²SCAN+rVV10's rates picked it as the likeliest to last, of the forms that were calculated.", "search": "Molecules were added one at a time, from 333 starts in all, which the potential PET-MAD (PET-MAD-S 1.6, learned from r²SCAN without spin), with D3(BJ) added, relaxed and ranked. In that search each took the lowest site that was left, and the earlier ones kept theirs, though DFT may have preferred other sites at each coverage. The best were also annealed from 450 K with a second learned potential. At each listed coverage DFT took a few steps from the best few of each search, and relaxed the lowest. A lower packing may exist.", "lower_forms": "In r²SCAN+rVV10, a start from the packing of an inhibitor with other tails found the cell with 3 molecules 0.03 eV lower and the cell with 4 molecules 0.24 eV lower. DFT relaxed each such form, in which molecules or protons have moved, and perhaps some of the face's own atoms and bonds. The energies below are the lowest forms', but the structures, their other properties and the run times are the first search's. The energy of taking one molecule from the full layer, or of filling its hole, doesn't use that other inhibitor's packing."}, "known_errors": ["This method's transition states missed our check against measurements: r²SCAN+rVV10 put 18 of 19, mostly of small molecules on silicon and metals, lower against the gas than experiments do, and was off by 0.38 eV on average (76% of their mean size, or 3.7 decades in a rate at 250 °C), and rev-vdW-DF2 by 0.30 eV (59%). A second check judged r²SCAN+rVV10's mean errors by pass marks that we fixed beforehand. Its measurements are mostly of small molecules, and its desorptions mostly of weakly bound ones, near 200 K. The 55 free-energy barriers to desorption from metals were 22% off, mostly too high, which passes, but is no better than guessing one value for all (rev-vdW-DF2 was 30% off, mostly too low, and misses). Without Au and Ag r²SCAN+rVV10's error is 32%, which would miss. The 31 on bare oxides and graphite were 18% off, which passes (rev-vdW-DF2 was 29% off, and misses). The 20 prefactors of desorption were 1.5 decades off, mostly too high, which only just passes, but is no better than guessing one value for all. The 16 free-energy barriers to a first reaction on metals were 26% off, mostly too low, which misses (rev-vdW-DF2 was 26% off, mostly too low, and misses). The 14 free-energy barriers to a layer's decomposition on metals were 51% off, mostly too high, which misses, and is no better than guessing one value for all (rev-vdW-DF2 was 50% off, and misses). The worst was four times too high, in a perfect layer that left its fragments no free site, and 3 more layers gave no value. The 10 chances that a precursor reacts at a collision were 4.2 decades off, too high in 8, which misses, and is no better than guessing one value for all (rev-vdW-DF2 was 4.0 decades off, too high in 8, and misses). About half of those references are our estimates from the dose that saturates a face, whereas the calculation is for its best site. The 12 chances that H₂ or CH₄ reacts at a collision with a metal were 1.6 decades off, too high in 12, which passes (rev-vdW-DF2 was 1.0 decades off, too high in 10, and passes). The 43 full layers' densities were 27% off, which misses. On metals the outcome was right for 42 of 43 molecules that react on heating, and 18 of 27 that leave whole, which misses. Another 5 of its slowest cases hadn't ended. No rate was checked for a precursor of Mo, Ru or Hf, on a native oxide, or for any precursor on a layer.", "Of 30 random early layers that were searched again, twice as hard and from another seed, 28 (nine on conductors) were compared in r²SCAN+rVV10, as the other two had since been given another form. The full layer's count changed in 10 (36%), by one molecule in seven and by two in three, so its density is rough. At the same coverage the mean energy of adding moved by 0.05 eV on average (4% of its mean size), either way. The first molecule's moved by over 0.1 eV in five, and by 0.69 eV (32%) at most.", "This is one patch of 1.2 nm² of one glass, whose sites differ from each other and from other patches'.", "Every molecule takes one form, that of the first on the clean face, and counts only if it lies about as close to the face as that. Later reactions, such as further bonds to the face or cross-links, are left out, as are the barriers to adding each molecule. The cell holds a whole number of molecules, so the density comes in steps of 0.84 per nm². A real layer has disorder and gaps that so small a cell can't show.", "Energies are electronic ones, extrapolated to no smearing, with no zero-point, thermal or entropy terms and no spin–orbit coupling. They hold for this slab and coverage, and the slab's size wasn't varied for this case.", "These are calculated steps on ideal slabs, and no forecast of whether or where a film grows, even where the methods agree. A rule that we built on such steps called 22 of 50 published cases of selective deposition rightly (44%), where always saying “no selectivity” gets 25."], "coverages": {"about": "An energy of adding is the equation's, for each molecule that was added since the row before, and is negative where that is favourable. Heights are those of each molecule's top atom above the clean face's four highest heavy atoms. The hidden share and the widest opening (a circle's diameter) are of the molecules' van der Waals spheres, seen from straight above. The spacing is the mean distance to the nearest molecule's foot. Charges are Bader's, for each molecule's largest fragment. All but the energies are r²SCAN+rVV10's.", "in_order": [{"molecules": 0, "per_nm2": 0.0, "protons_on_the_face": {"O–H": 8}, "dipole_e_Å": 0.45, "levels_from_the_vacuum_eV": {"highest_filled": -5.68, "lowest_empty": -1.4}}, {"molecules": 1, "per_nm2": 0.8, "energy_of_adding_eV": {"r²SCAN+rVV10": -0.29, "rev-vdW-DF2": -0.21, "optB88-vdW": -0.38, "HSE06-D3(BJ)": -0.42, "ωB97M-V": -0.36}, "bonds_to_the_face": {"Si–O": {"for_each_molecule": 1.0, "mean_Å": 1.67}}, "heights_Å": [3.0], "spacing_Å": 10.8, "hidden_share": 0.26, "widest_opening_Å": 8.7, "charge_e": 0.84, "protons_on_the_face": {"O–H": 7}, "dipole_e_Å": 0.51, "levels_from_the_vacuum_eV": {"highest_filled": -5.68, "lowest_empty": -1.34}}, {"molecules": 2, "per_nm2": 1.7, "bonds_to_the_face": {"Si–O": {"for_each_molecule": 1.0, "mean_Å": 1.65}}, "heights_Å": [3.0, 3.9], "spacing_Å": 5.3, "hidden_share": 0.5, "widest_opening_Å": 4.5, "charge_e": 0.83, "protons_on_the_face": {"O–H": 6}, "dipole_e_Å": 0.5, "levels_from_the_vacuum_eV": {"highest_filled": -5.63, "lowest_empty": -1.33}}, {"molecules": 3, "is": "the full layer", "bonds_to_the_face": {"Si–O": {"for_each_molecule": 1.0, "mean_Å": 1.66}}, "heights_Å": [2.7, 3.0, 4.7], "spacing_Å": 4.7, "hidden_share": 0.76, "widest_opening_Å": 3.6, "charge_e": 0.84, "protons_on_the_face": {"O–H": 5}, "dipole_e_Å": 0.6, "levels_from_the_vacuum_eV": {"highest_filled": -5.54, "lowest_empty": -1.17}}, {"molecules": 4, "per_nm2": 3.3, "is": "one more than the full layer", "bonds_to_the_face": {"Si–O": {"for_each_molecule": 1.0, "mean_Å": 1.67}}, "heights_Å": [3.0, 3.3, 3.6, 3.8], "spacing_Å": 4.7, "hidden_share": 0.94, "widest_opening_Å": 0.9, "charge_e": 0.84, "protons_on_the_face": {"O–H": 4}, "dipole_e_Å": 0.53, "levels_from_the_vacuum_eV": {"highest_filled": -5.67, "lowest_empty": -1.27}}]}, "full_layer": {"criterion": "By our own criterion the layer is full once further molecules would each gain over 0.5 eV less than the first, on average. That is the least limit that we use.", "count_by_each_method_among_the_listed_coverages": {"r²SCAN+rVV10": 4, "rev-vdW-DF2": 4, "optB88-vdW": 4, "HSE06-D3(BJ)": 4, "ωB97M-V": 4}}, "values": [{"quantity": "the energy of adding the first molecule", "eV": {"r²SCAN+rVV10": -0.29, "rev-vdW-DF2": -0.21, "optB88-vdW": -0.38, "HSE06-D3(BJ)": -0.42, "ωB97M-V": -0.36}, "agreement": "The slab's 5 methods with dispersion agree on the sign, and span 0.21 eV, or 72% of r²SCAN+rVV10's value."}, {"quantity": "the mean energy of adding a molecule, up to the full layer", "eV": {"r²SCAN+rVV10": -0.23, "rev-vdW-DF2": -0.16, "optB88-vdW": -0.33, "HSE06-D3(BJ)": -0.35, "ωB97M-V": -0.3}, "agreement": "The slab's 5 methods with dispersion agree on the sign, and span 0.19 eV, or 83% of r²SCAN+rVV10's value."}], "structure": {"about": "The full layer as r²SCAN+rVV10 relaxed it, in Å, without the hydrogens on carbon. The vacuum lies along +z.", "cell_in_the_plane": [[11.05, 0.0], [-0.3, 10.82]], "molecules": ["Si 1.54 3.08 18.46; C -0.05 2.31 17.85; C 1.17 4.65 19.38; C 2.43 1.86 19.56", "Si 5.15 5.85 20.25; C 6.88 6.53 20.44; C 5.01 4.29 21.27; C 3.88 7.06 20.91", "Si 6.76 10.73 18.43; C 8.40 9.87 18.50; C 5.37 9.73 19.16; C 6.91 12.35 19.38"], "atoms_of_the_face_that_they_are_bonded_to": "O 6.37 11.08 16.85; O 2.53 3.44 17.17; O 4.88 5.53 18.67"}, "run_times": ["search for a layer's packing with the learned potential PET-MAD and D3(BJ), 5 runs (118 to 170 atoms): 340 to 903 s each on 32 vCPUs (AMD EPYC, Intel Xeon).", "r²SCAN+rVV10 relaxation, with the learned potential PET-MAD choosing the steps, 3 runs (105 to 129 atoms): 19 to 148 s each on 16 vCPUs (AMD EPYC).", "r²SCAN+rVV10 single point, with a search for lower electronic states, 8 runs (105 to 165 atoms): 115 to 183 s each on 16 vCPUs (AMD EPYC, Intel Xeon).", "anneals by molecular dynamics, and relaxations with a learned potential, and not DFT, 5 runs (117 to 165 atoms): 58 to 157 s each on one shared H100.", "r²SCAN+rVV10 start of a relaxation, with the learned potential PET-MAD choosing the steps, 25 runs (117 to 165 atoms): 55 to 183 s each on 16 vCPUs (AMD EPYC, Intel Xeon).", "r²SCAN+rVV10 relaxation of a molecule in the DFT code, with the learned potential PET-MAD choosing the steps, 2 runs (2 to 14 atoms): 25 to 30 s each on 8 vCPUs (AMD EPYC).", "r²SCAN+rVV10 single point of a molecule in the DFT code, with a search for lower electronic states, 2 runs (2 to 14 atoms): 21 to 36 s each on 8 vCPUs (AMD EPYC).", "search for a layer's weakest molecule with the learned potential PET-MAD and D3(BJ) (144 atoms): 68 s on 16 vCPUs (AMD EPYC).", "rev-vdW-DF2 single point, with a search for lower electronic states, 6 runs (105 to 153 atoms): 43 to 92 s each on 16 vCPUs (AMD EPYC, Intel Xeon).", "optB88-vdW single point, with a search for lower electronic states, 6 runs (105 to 153 atoms): 46 to 99 s each on 16 vCPUs (AMD EPYC).", "HSE06-D3(BJ) single point, with a search for lower electronic states, 6 runs (105 to 153 atoms): 19 to 25 s each on one H200.", "ωB97M-V single point, with a search for lower electronic states, 6 runs (105 to 153 atoms): 37 to 43 s each on one H200.", "rev-vdW-DF2 single point of a molecule in the DFT code, with a search for lower electronic states, 2 runs (2 to 14 atoms): 23 to 26 s each on 8 vCPUs (AMD EPYC).", "optB88-vdW single point of a molecule in the DFT code, with a search for lower electronic states, 2 runs (2 to 14 atoms): 23 to 24 s each on 8 vCPUs (AMD EPYC).", "HSE06-D3(BJ) single point of a molecule in the DFT code, with a search for lower electronic states, 2 runs (2 to 14 atoms): 21 to 30 s each on 8 vCPUs (AMD EPYC).", "ωB97M-V single point of a molecule in the DFT code, with a search for lower electronic states, 2 runs (2 to 14 atoms): 50 to 75 s each on 8 vCPUs (AMD EPYC)."]}